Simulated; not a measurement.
{"step": "a step that breaks Si163–Si191 and H254–H255 and forms Si163–H254 and Si192–H255, which the search gave in place of the N vacancy + H₂ → 2 H on its cations, in a cell of charge +1", "site": "a vacancy of N", "place": "2.1 Å into the amorphous Si₃N₄ from interface 1, Si(001) under Si₃N₄", "stack": "Si₃N₄ on Si(001)", "model": "The clean cell has 253 atoms and is 11.5 × 11.5 Å in the plane. It repeats 19 Å of Si and 10 Å of amorphous Si₃N₄, with no vacuum. In the plane the Si has r²SCAN's lattice constant (a = 5.444 Å). The film is one small network of about 2.9 g/cm³, which stands in for the glass. 12% of its atoms are H, which its band edges and permittivity leave out. The channel's atoms with one, two and three bonds to N number 1, 6 and 2 at interface 1, and 2, 5 and 3 at interface 2. The cell has one twofold N atom and one fourfold N atom. The cell is one of 48 networks that were annealed by switching bonds under a model of springs, with 18 H atoms on chosen sorts of site. The learned potential PET-MAD relaxed the lowest, and r²SCAN chose among eight for a low energy, a clean gap, a small field in the channel and a usual density. The cell was aged until 47 anneals and pushes with PET-MAD proposed nothing that r²SCAN put 0.01 eV lower. r²SCAN then relaxed its atoms and its period. A real interface has many local structures, and this is only one.", "method": "Plane-wave PAW DFT in our DFT code, with waves that fade out about a cutoff of 510 eV and end at 561, the one k-point (¼, ¼, ¼) and 0.01 eV of Gaussian smearing. A model of springs sketched routes for this step, with its possible partners and the sides from which they meet. PET-MAD and another learned potential followed those, and proposed 5 routes. The meta-GGA r²SCAN took a single point at each one's top, and relaxed the ends of each, with all atoms free in a fixed lattice. It ran a climbing-image nudged elastic band of five inner images on 1 of them. The screened hybrid HSE06 then relaxed that route's ends and band again. The values in the double range-separated hybrid HISS are single points on HSE06's structures. A charge's periodic images are removed by this study's own solution of Komsa and Pasquarello's model for layered dielectrics. A band edge is the bulk's in the same functional, lined up by the potential in its layer. Every functional's start, top and end were solved with a search for lower electronic states. This is one step at one site of one model, and another mechanism can be lower. The energies have no vibrations, tunnelling or temperature.", "known_errors": "Against 10 measured activation energies of H₂'s reaction with dangling bonds and of the H's loss, with zero-point terms, HSE06 was 0.35 eV off on average (16% of their size). That missed our marks, but beat predicting no change between like cases. The others' mean misses were: HISS 0.36 eV (17%), r²SCAN 0.39 eV (18%). At the Si and Ge of a channel, its barriers counted from H₂ in the gas were on average 0.33 eV too low (21%), and its energies to free an H atom 0.48 eV too high (18%). Some of the measured barriers count from H₂ dissolved in the oxide, which could move that first error by 0.1 eV (6%) either way. Those are all in Si, SiGe, SiC or SiO₂, and no other material's, passivant's or step's energy was checked. In 162 cases drawn at random, a wider search from another seed found a top over 0.1 eV lower in r²SCAN for 11, by up to 1.05 eV (65% of its barrier). In 124 cases, VASP's r²SCAN barrier on the same structures differed by 0.01 eV on average (0.9%).", "notes": ["The path was begun for the named step, so a more direct one between these ends can be much lower.", "In HSE06 and r²SCAN the step between the relaxed ends differs from its name, as Si163–Si191 also breaks and Si191–H254 is parted at both ends."], "conventions": "The reaction energy is the end's less the start's. Each is this route's own local minimum, with the reactants or the products side by side, and their lowest form can lie well under it. Atoms keep their numbers in the clean stack, but for added ones and the site's own H, which follow those, and z runs across the layers. Each near atom is given in one periodic image, so a bond may cross the cell's edge. An IAO charge is an atom's charge in our DFT code's intrinsic atomic orbitals. This thin cell's gap is wider than the bulk's, so it can hold a carrier on atoms that it would leave in a thick layer.", "bonds_in_HSE06": {"broken": ["Si163–Si191", "H254–H255"], "formed": ["Si163–H254", "Si192–H255"]}, "barrier_eV": {"HSE06": 1.15, "HISS": 1.15, "r²SCAN": 1.22}, "reverse_barrier_eV": {"HSE06": 2.38, "HISS": 2.63, "r²SCAN": 2.33}, "reaction_energy_eV": {"HSE06": -1.23, "HISS": -1.48, "r²SCAN": -1.12}, "agreement_of_the_functionals": {"spread_of_the_barrier": "0.07 eV, or 6% of HSE06's barrier", "all_give_the_reaction_energy_one_sign": true}, "paths": {"HSE06": {"distance_along_it_angstrom": [0.0, 1.1, 3.14, 4.32, 5.61, 7.12, 8.55], "uncorrected_energy_eV": [0.0, 0.01, 0.17, 0.43, 1.14, -0.86, -1.23], "lengths_angstrom": {"Si163–Si191": [2.5, 2.5, 2.52, 2.67, 3.08, 3.13, 2.97], "Si163–H254": [4.32, 3.68, 3.16, 2.58, 1.88, 1.48, 1.55], "Si191–H254": [2.94, 2.91, 3.07, 3.08, 2.79, 2.42, 1.9], "Si192–H255": [3.24, 3.26, 2.71, 2.8, 2.44, 1.5, 1.44], "H254–H255": [0.74, 0.74, 0.75, 0.75, 0.82, 1.73, 1.93]}}, "r²SCAN": {"distance_along_it_angstrom": [0.0, 0.4, 2.21, 3.53, 4.9, 6.31, 7.84], "uncorrected_energy_eV": [0.0, 0.02, 0.17, 0.4, 1.21, -0.71, -1.12], "lengths_angstrom": {"Si163–Si191": [2.53, 2.53, 2.53, 2.66, 3.08, 3.16, 3.0], "Si163–H254": [4.28, 3.97, 3.3, 2.7, 1.89, 1.48, 1.54], "Si191–H254": [2.92, 2.72, 3.1, 3.13, 2.81, 2.5, 1.92], "Si192–H255": [3.2, 3.13, 2.69, 2.79, 2.42, 1.52, 1.43], "H254–H255": [0.74, 0.74, 0.74, 0.75, 0.83, 1.73, 1.93]}}}, "hydrogen's_vibrations_in_r²SCAN": {"moving_atoms_with_all_others_held": ["H254", "H255"], "harmonic_modes_per_cm": {"start": [206, 293, 380, 479, 587, 4385], "top": ["533i", 488, 833, 893, 1221, 2972], "end": [802, 837, 998, 1101, 1833, 2522]}, "zero_point_energy_to_add_eV": {"barrier": {"H": 0.005, "D": 0.003}, "reverse_barrier": {"H": -0.105, "D": -0.074}, "reaction_energy": {"H": 0.109, "D": 0.077}}}, "rates": {"about": "Estimates as (kT/h) exp(−barrier/kT), with any zero-point term above, and with no entropy or tunnelling. They are for atoms that already lie as at that end, so the supply of a reactant isn't in them. A barrier under 0.15 eV has none, nor has a path with no top between its ends, or an end that is held or that lies over a dip. The isotope ratio is from the harmonic partition functions of the modes above. An error of 0.1 eV is a factor of 18 at 125 °C, and of 6 at 400 °C.", "forward at 125 °C": {"log10_per_second": {"HSE06": -1.7, "HISS": -1.7, "r²SCAN": -2.6}, "spread_in_decades": 0.9, "rate_over_that_with_D_for_every_moving_H": 1.7}, "forward at 400 °C": {"log10_per_second": {"HSE06": 4.5, "HISS": 4.5, "r²SCAN": 4.0}, "spread_in_decades": 0.5, "rate_over_that_with_D_for_every_moving_H": 1.8}, "reverse at 125 °C": {"log10_per_second": {"HSE06": -15.9, "HISS": -19.0, "r²SCAN": -15.2}, "spread_in_decades": 3.8, "rate_over_that_with_D_for_every_moving_H": 2.3}, "reverse at 400 °C": {"log10_per_second": {"HSE06": -3.9, "HISS": -5.8, "r²SCAN": -3.5}, "spread_in_decades": 2.3, "rate_over_that_with_D_for_every_moving_H": 1.7}}, "electrons_in_HSE06": {"gap of Si, eV": 1.13, "start": {"iao_charges": {"H254": -0.01, "H255": 0.01, "Si163": 1.08, "Si191": 1.17, "Si192": 1.37}, "localised orbitals over the valence edge of Si": [{"eV": 1.1, "spin": "both", "filling": 0.0, "largest_shares": {"Si192": 0.36, "Si163": 0.11, "N200": 0.07}}]}, "top": {"iao_charges": {"H254": 0.02, "H255": 0.05, "Si163": 1.44, "Si191": 1.14, "Si192": 1.05}}, "end": {"iao_charges": {"H254": -0.19, "H255": -0.15, "Si163": 1.31, "Si191": 1.43, "Si192": 1.24}}}, "ends_in_HSE06": {"start": [{"atom": "H254", "bonds_angstrom": {"H255": 0.744}}, {"atom": "H255", "bonds_angstrom": {"H254": 0.744}}, {"atom": "Si163", "bonds_angstrom": {"N143": 1.731, "N245": 1.752, "N222": 1.794, "Si191": 2.501}, "bond_angles_degrees": [80.9, 101.9, 107.0, 109.1, 113.2, 138.9]}, {"atom": "Si191", "bonds_angstrom": {"N208": 1.715, "N248": 1.75, "N242": 1.756, "Si163": 2.501}, "bond_angles_degrees": [81.4, 94.7, 108.3, 112.1, 121.4, 128.9]}, {"atom": "Si192", "bonds_angstrom": {"N200": 1.693, "N206": 1.699, "N242": 1.709}, "bond_angles_degrees": [110.7, 110.8, 122.5]}], "end": [{"atom": "H254", "bonds_angstrom": {"Si163": 1.546}}, {"atom": "H255", "bonds_angstrom": {"Si192": 1.436}}, {"atom": "Si163", "bonds_angstrom": {"H254": 1.546, "N143": 1.702, "N245": 1.706, "N222": 1.739}, "bond_angles_degrees": [102.9, 105.8, 108.5, 109.2, 114.9, 114.9]}, {"atom": "Si191", "bonds_angstrom": {"N208": 1.679, "N242": 1.719, "N248": 1.723}, "bond_angles_degrees": [112.3, 112.4, 133.8]}, {"atom": "Si192", "bonds_angstrom": {"H255": 1.436, "N200": 1.696, "N206": 1.733, "N242": 1.769}, "bond_angles_degrees": [103.4, 104.8, 109.6, 110.6, 111.7, 115.8]}]}, "near_atoms_in_HSE06_angstrom": {"start": {"H255": [-0.77, -2.07, -0.58], "H254": [-0.43, -2.7, -0.76], "Si163": [0.81, 1.34, 0.11], "Si191": [1.77, -0.97, 0.15], "Si192": [0.34, -1.03, 2.28], "N248": [1.67, -1.19, -1.58], "N245": [-0.53, 2.2, -0.62], "N230": [-1.43, 1.5, 1.73], "N222": [2.1, 1.55, -1.12], "N143": [1.2, 2.08, 1.63], "N206": [-1.35, -1.2, 2.27], "Si114": [1.61, 0.46, -2.44], "Si181": [-2.09, 2.05, 0.2], "N242": [1.37, -2.1, 1.44], "N208": [3.17, -0.1, 0.61], "Si177": [-2.06, 0.31, 2.8], "N219": [-2.94, -1.17, -1.57], "Si166": [-0.24, 2.82, 2.15], "H144": [2.03, 2.67, 1.57], "Si161": [3.66, 1.31, -0.37], "Si113": [1.45, -2.63, -2.65], "N200": [0.91, -0.75, 3.85], "Si171": [-1.9, -2.88, 2.16], "N229": [-2.95, -2.82, 0.76], "H142": [-0.54, -4.14, 0.84], "Si183": [-0.35, 3.96, -0.65], "Si193": [3.74, 0.83, 1.97], "N141": [-0.53, -3.93, 1.84], "Si112": [-2.58, -2.58, -2.65], "Si190": [1.16, -3.73, 2.25], "N151": [1.52, -4.2, -1.86], "H128": [1.88, 3.93, -1.17], "Si170": [-0.1, 0.01, 5.09], "N225": [-2.45, -4.13, -1.79], "Si154": [2.08, -1.91, 4.45]}, "top, those over 0.1 Å from the start": {"H255": [0.0, 0.0, 0.0], "H254": [-0.32, 0.27, -0.71], "Si163": [0.76, 1.71, -0.14], "Si191": [1.87, -1.14, 0.3], "Si192": [0.48, -1.05, 2.15], "N248": [1.63, -1.23, -1.47], "N245": [-0.63, 2.44, -0.74], "N143": [1.13, 2.16, 1.43], "N206": [-1.27, -1.23, 2.22], "Si114": [1.6, 0.35, -2.44], "Si181": [-2.14, 2.16, 0.17], "N242": [1.52, -2.33, 1.5], "Si177": [-1.99, 0.28, 2.72], "H144": [2.08, 2.53, 1.53], "Si183": [-0.44, 4.17, -0.65], "Si190": [1.18, -3.85, 2.31], "H128": [1.85, 4.45, -0.71]}, "end, those over 0.1 Å from the start": {"H255": [0.73, 0.33, 1.9], "H254": [0.48, 0.14, 0.0], "Si163": [0.83, 1.64, -0.15], "Si191": [1.89, -1.12, 0.13], "Si192": [0.39, -0.98, 2.4], "N245": [-0.59, 2.38, -0.74], "N222": [2.16, 1.63, -1.26], "N143": [1.18, 2.27, 1.39], "N208": [3.09, -0.03, 0.58], "H144": [2.07, 2.75, 1.48], "N200": [0.88, -0.92, 4.02], "Si183": [-0.42, 4.12, -0.66], "H128": [1.88, 4.3, -0.84], "Si154": [2.09, -1.99, 4.54]}}, "run_times": ["r²SCAN relaxation in our DFT code (253 atoms): 48 s on 16 vCPUs (AMD EPYC).", "r²SCAN single point with a search for lower states in our DFT code, 4 runs (253 to 254 atoms): 81 to 486 s each on 16 vCPUs (AMD EPYC, Intel Xeon).", "sketches of the reaction's routes from a model of springs: 4 s on 2 vCPUs (Intel Xeon).", "searches for saddles and their ends with a learned potential, and not DFT (254 atoms): 42 s on one shared H100.", "r²SCAN single point in our DFT code, 5 runs (254 atoms): 35 to 61 s each on 16 vCPUs (AMD EPYC, Intel Xeon).", "r²SCAN relaxation of a reaction's end in our DFT code, 10 runs (254 atoms): 63 to 216 s each on 16 vCPUs (AMD EPYC, Intel Xeon).", "search of the reaction's routes with the learned potential PET-MAD (254 atoms): 1,620 s on 16 vCPUs (AMD EPYC).", "r²SCAN elastic band in our DFT code (254 atoms): 1,534 s on 16 vCPUs (Intel Xeon).", "HSE06 relaxation in our DFT code (253 atoms): 280 s on 16 vCPUs (AMD EPYC).", "HSE06 single point with a search for lower states in our DFT code (253 atoms): 389 s on 32 vCPUs (AMD EPYC).", "HSE06 relaxation of a reaction's end in our DFT code, 2 runs (254 atoms): 14 to 19 s each on one H100.", "HSE06 elastic band in our DFT code (254 atoms): 132 s on one H100.", "HSE06 single point with a search for lower states in our DFT code, 3 runs (254 atoms): 32 to 35 s each on one H100.", "HISS single point with a search for lower states in our DFT code, 3 runs (254 atoms): 49 to 69 s each on one H100.", "HISS single point with a search for lower states in our DFT code (253 atoms): 376 s on 32 vCPUs (AMD EPYC).", "r²SCAN displacements of hydrogen in our DFT code, 3 runs (254 atoms): 327 to 514 s each on 16 vCPUs (AMD EPYC 9755, Intel Xeon)."]}